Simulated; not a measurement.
{"formula": "Pd3Ge4", "space_group": "R-3m", "property": "optical response and colour of a metal", "method": {"name": "r²SCAN", "program": "dft", "known_error": "In our tests on 21 metals, its reflectance near 633 nm missed the measured one by 4 percentage points in the median, but by 19 to 28 in copper, TiN and AuAl₂, and in an earlier test by 38 in VN."}, "notes": ["The spectrum is that of independent particles, without local fields or spin–orbit coupling. The free electrons' damping isn't calculated, but taken as 0.1 eV. The transitions between bands are smeared by 0.1 eV, and their lifetimes, which would smooth peaks and dips, are left out.", "A reflectance is a flat surface's at normal incidence, and the colour is that of its mirror reflection in daylight. They and ε are means over polarisations. The film is free-standing and has that mean ε, and the sunlight is AM1.5G. The sphere is far smaller than the wavelength, and a value for a range is a mean over photon energy.", "The lowest plasmon is taken as the first energy at which ε₁ rises through zero with an ε₂ under 2, or under 5 if that zero is sharp. The strongest peak of energy loss can lie far higher. Over 8 eV ε₁ often grazes zero, so the plasmon can be many eV wide, and another zero could have counted. Its energy hasn't been tested against measurement."], "structure": {"cell": {"a": 3.941, "c": 27.169}, "sites": [["Pd", "3a", 0, 0, 0], ["Pd", "6c", 0, 0, 0.0989], ["Ge", "6c", 0, 0, 0.1951], ["Ge", "6c", 0, 0, 0.3805]], "relaxed_in": "r²SCAN", "starting_structure": "a calculated one from the Alexandria database"}, "values": {"unscreened_plasma_energy_of_free_electrons_eV": 6.36, "least_unscreened_plasma_energy_over_polarisations_eV": 5.33, "polarisation_of_plasmon_and_onset": "across c", "lowest_plasmon_eV": 16.8, "interband_onset_eV": null, "reflectance_percent": {"450 nm": 60, "550 nm": 59, "633 nm": 59, "650 nm": 60}, "permittivity_at_633_nm": {"ε1": -7.2, "ε2": 18}, "interband_ε2": {"0.5 eV": 51, "0.75 eV": 40, "1 eV": 41, "1.25 eV": 35, "1.5 eV": 22, "2 eV": 17, "3 eV": 12, "5 eV": 7.7}, "plasmonic_quality_−ε1/ε2_at_633_nm": 0.41, "colour_CIELAB": {"L*": 81, "a*": 0, "b*": -1, "C*": 1}, "sunlight_absorbed_by_an_opaque_piece_percent": 32, "daylight_through_a_10_nm_film_percent": 24, "width_of_hyperbolic_range_eV": 0.0, "absorption_of_a_small_sphere_in_water_um2_per_um3": {"400 to 700 nm": 15, "700 to 1350 nm": 4.2}, "mean_interband_ε2_from_800_to_2500_nm": 37}, "ground_state": {"method": "r²SCAN", "program": "dft", "energy_above_hull_meV_per_atom": 125, "magnetic_order": "none"}, "notes_on_the_results": {"notes": ["The free electrons' plasma energy is 6.36 eV (6.8 across c and 5.3 along c). The plasmon is given for light polarised across c, where the crystal conducts best. With the transitions between bands, the lowest plasmon lies at 16.80 eV, where that polarisation's ε₁ rises through zero and ε₂, with the free electrons' part, is 0.82.", "For light polarised across c, the ε₂ of the transitions between bands is already over 1 at 0.3 eV, the lowest energy that is looked at, so no onset is given. A clear window, in which it stays under 1 just above the plasmon, is looked for only where the plasmon lies under 5 eV.", "At 633 nm, by axis, ε is −10 + 21i across c and −0.96 + 12i along c. Depending on the polarisation, it reflects 65% across c and 47% along c, a contrast of 19 points by the unrounded values.", "The absorption of a small sphere of it in water has no strong, clear peak between 0.5 and 5 eV, but rises to 68 μm² per μm³ by 5 eV. The sphere's plasmon needs ε₁ near −3.5 and a small ε₂.", "From 2.03 eV to 3.37 eV, ε₁ is negative for one polarisation and positive for another. But to count as hyperbolic it has to be larger in size than ε₂ in both, and no such range is 0.05 eV wide. Within that stretch it comes nearest at 2.52 eV, where ε is −11 + 16i across c and 3.5 + 14i along c."]}, "run_times": {"this_property": ["r²SCAN single point with independent-particle optics (7 atoms, 578 k-points, 52 empty bands): 81 min on 4 vCPUs (AMD EPYC)."]}}